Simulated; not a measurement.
{"formula": "CsPb2Br5", "space_group": "I4/mcm", "property": "relaxed structure and ground state", "method": {"name": "B3LYP", "program": "dft", "in_general": "The crystal is relaxed with density functional theory in a plane-wave PAW code, using B3LYP, a hybrid functional that was fitted to molecules, with a fifth of exact exchange, with spin. DFT starts from a learned potential's guess (PET-MAD or PET-OMat) where that lies near the starting structure, and from the starting structure too where the guess goes far. A few collinear magnetic orders are tried wherever a moment survives, and the relaxation keeps the starting symmetry unless such an order lowers it. All this is at 0 K, for perfectly ordered crystals, without zero-point energy, spin–orbit coupling, a Hubbard U or long-range dispersion forces. Here r²SCAN relaxes each crystal first and searches its magnetic orders. B3LYP then relaxes it again on a coarser k-mesh, and its energy is corrected to the usual mesh by the change that r²SCAN shows between the two. In HSE06, where we tested it, that leaves an error of about 2 meV per atom in an insulator, and up to 20 in a metal. Where both functionals give a crystal no moments and a gap of over 0.15 eV, and r²SCAN shows that the coarser mesh displaces its structure, that is corrected in the same way.", "caveats": ["Spin–orbit coupling, which is left out, may narrow this gap. In our tests on 186 insulators with lead, pooled over methods from PBE and r²SCAN to hybrids and G₀W₀, it took 0.3 eV off the gap in the median, and up to 1.4."]}, "values": {"volume_Å3_per_atom": 39.97, "density_g_per_cm3": 4.92, "formation_energy_eV_per_atom": -1.323, "band_gap_eV": 4.26, "least_direct_gap_eV": 4.42, "magnetic_order": "none"}, "structure": {"cell": {"a": 8.811, "c": 16.473}, "sites": [["Cs", "4a", 0, 0, 0.25], ["Pb", "8h", 0.1797, 0.6797, 0], ["Br", "4c", 0, 0, 0], ["Br", "16l", 0.1564, 0.6564, 0.377]], "relaxed_in": "B3LYP", "starting_structure": "a calculated one from the Materials Project", "before_relaxation": {"space_group": "I4/mcm", "cell": {"a": 8.537, "c": 15.586}, "sites": [["Cs", "4a", 0, 0, 0.25], ["Pb", "8h", 0.1674, 0.6674, 0], ["Br", "4c", 0, 0, 0], ["Br", "16l", 0.1538, 0.6538, 0.3736]]}}, "notes_on_the_results": {"notes": ["Relaxed CsPb₂Br₅: space group I4/mcm, 16 atoms in the primitive cell, 39.97 Å³ per atom, 4.92 g/cm³", "Neighbours: Cs has 10 Br (8 at 3.93 and 2 at 4.12 Å). Pb has 4 Br (2 at 2.88 and 2 at 3.24 Å, the nearest two 90° apart) [PbBr₄, all to one side, with angles of 79, 90 and 149°; 4 more Br at 3.59 Å]. Br1 has 4 Pb at 3.24 Å and 2 Cs at 4.12 Å. Br2 has 1 Pb at 2.88 Å and 2 Cs at 3.93 Å.", "Formation energy: −1.323 eV per atom, from bcc Cs (space group Im-3m), fcc Pb (space group Fm-3m) and solid Br₂ (space group Cmce).", "Magnetism: no moments.", "r²SCAN had relaxed the crystal to 35.34 Å³ per atom.", "Band gap (B3LYP): 4.26 eV, indirect, from a point near k = (0.5, 0, 0) to the zone-boundary point k = (0, 0, 1). The least direct gap is 4.42 eV, at the zone-boundary point k = (0, 0, 1). Spin–orbit coupling, which is left out, may narrow this gap. In our tests on 186 insulators with lead, pooled over methods from PBE and r²SCAN to hybrids and G₀W₀, it took 0.3 eV off the gap in the median, and up to 1.4. On this structure r²SCAN's gap is 3.44 eV, and its least direct gap is 3.52 eV. Here k is in the reciprocal axes of the conventional cell."]}, "run_times": {"this_calculation": ["The learned potential PET-MAD, first guess at the structure, which DFT may not use (16 atoms): 8 s on 4 vCPUs (AMD EPYC).", "r²SCAN single point, 3 runs (16 atoms): from 8 s (9 k-points) to 14 s (75 k-points) on 4 vCPUs (AMD EPYC), summing to 32 s.", "r²SCAN relaxation (16 atoms, 16 k-points, 6 steps): 17 s on 4 vCPUs (AMD EPYC).", "r²SCAN relaxation (16 atoms, 75 k-points, 2 steps): 6 s on 16 vCPUs (AMD EPYC).", "B3LYP relaxation (16 atoms, 9 k-points, 7 steps): 93 s on 16 vCPUs (Intel Xeon).", "r²SCAN single point with band energies, 2 runs (16 atoms, 16 k-points): 13 s (bands at 38 k-points) and 13 s (bands at 37 k-points) on 16 vCPUs.", "B3LYP single point with band energies, 2 runs (16 atoms, 16 k-points, bands at 1 k-point): 22 to 46 s each on 16 vCPUs.", "Together these used 55 vCPU-minutes."]}}